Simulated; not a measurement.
{"formula": "Ni2TiAl", "space_group": "Fm-3m", "property": "relaxed structure and ground state", "method": {"name": "r²SCAN+D3", "program": "dft", "in_general": "The crystal is relaxed with density functional theory in a plane-wave PAW code, using r²SCAN+D3, with spin. That is r²SCAN, a meta-GGA functional, with the D3(BJ) correction for dispersion forces. DFT starts from a learned potential's guess (PET-MAD or PET-OMat) where that lies near the starting structure, and from the starting structure too where the guess goes far. A few collinear magnetic orders are tried wherever a moment survives, and the relaxation keeps the starting symmetry unless such an order lowers it. All this is at 0 K, for perfectly ordered crystals, without zero-point energy, spin–orbit coupling or a Hubbard U. D3 adds an attraction between pairs of atoms, whose strength goes by their elements and their numbers of neighbours. It is used with Becke–Johnson damping and without its three-body term. D4 has one, but its pair terms differ too, since they depend on charges and have other fitted numbers. In the binding between layers, chains or molecules, that difference outweighed the triples in about half of 38 crystals that we compared. For some elements the pairs' strength can change abruptly with the number of neighbours, which put steps of up to 75 meV per atom in the energies of their measured crystals as we scaled the cells. Such steps turned up with Cr, Mn, Fe, Co, Ni, Ge, Mo, Tc, Ru, Pd, In, Sn, W, Re, Tl and Pb, though seldom with some of them."}, "notes": ["The dispersion term of r²SCAN+D3 can change abruptly with an atom's number of neighbours. As we scaled measured crystals' cells, this put steps of up to 15 meV per atom in the energies of some with Ni. We didn't check this crystal or its elements' references for such a step. One could make its cell and energy wrong."], "values": {"volume_Å3_per_atom": 12.28, "density_g_per_cm3": 6.5, "formation_energy_eV_per_atom": -0.649, "band_gap_eV": 0.0, "magnetic_order": "none"}, "structure": {"cell": {"a": 5.814}, "sites": [["Ni", "8c", 0.25, 0.25, 0.25], ["Ti", "4a", 0, 0, 0], ["Al", "4b", 0.5, 0.5, 0.5]], "relaxed_in": "r²SCAN+D3", "starting_structure": "a calculated one from the Materials Project", "before_relaxation": {"space_group": "Fm-3m", "cell": {"a": 5.845}, "sites": [["Ni", "8c", 0.25, 0.25, 0.25], ["Ti", "4a", 0, 0, 0], ["Al", "4b", 0.5, 0.5, 0.5]]}}, "notes_on_the_results": {"notes": ["Relaxed Ni₂TiAl: space group Fm-3m, 4 atoms in the primitive cell, 12.28 Å³ per atom, 6.50 g/cm³", "Neighbours: Ni has 4 Ti at 2.52 Å, 4 Al at 2.52 Å and 6 Ni at 2.91 Å. Ti has 8 Ni at 2.52 Å and 6 Al at 2.91 Å. Al has 8 Ni at 2.52 Å and 6 Ti at 2.91 Å.", "Formation energy: −0.649 eV per atom, from ferromagnetic fcc Ni (space group Fm-3m), ω-Ti (space group P6/mmm; r²SCAN+D3 puts this form 22 meV per atom lower than hcp Ti) and fcc Al (space group Fm-3m).", "Magnetism: no moments. No lower state came from starting with parallel or opposed spins. The first, coarse run had moments, which died in the relaxation.", "Band gap (r²SCAN+D3): none, so it is a metal. The density of states at the Fermi level, averaged over about 0.1 eV, is 0.82 per eV per atom."]}, "run_times": {"this_calculation": ["r²SCAN+D3 single point, 16 runs: from 3 s (4 atoms, 9×9×9 k-mesh, light settings) to 22 s (8 atoms, 432 k-points, spin-polarised, light settings) on 4 vCPUs, summing to 2.4 min.", "r²SCAN+D3 single point, 2 runs (8 atoms, 2,048 k-points, spin-polarised): 10 to 14 s each on 16 vCPUs (AMD EPYC).", "r²SCAN+D3 relaxation, 3 runs (4 atoms, 5 steps): from 10 s to 13 s (both of those: 9×9×9 k-mesh, spin-polarised) on 4 vCPUs, summing to 33 s.", "r²SCAN+D3 single point with band energies (4 atoms, 1,024 k-points, bands at 145 k-points): 9 s on 4 vCPUs (Intel Xeon).", "s-dftd3, D3 dispersion energies at several volumes (4 atoms): 1 s on 4 vCPUs (Intel Xeon).", "Together these used 19 vCPU-minutes."]}}